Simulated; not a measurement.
{"formula": "Tb2Co(SO4)2(TeO3)2", "space_group": "P-1", "property": "lattice thermal conductivity", "of": {"temperature_K": 600}, "method": {"name": "the phonons' Boltzmann equation with three-phonon, four-phonon and isotope scattering but none by spins, and wave-like tunnelling between branches, on forces from r²SCAN+U", "program": "Our DFT code, phono3py 4.13 and FourPhonon 1.3, with our own scripts for the force constants", "known_error": "In our tests near 300 K, some in PBEsol, crystals that were too anharmonic for this method or had imaginary modes came out at 0.3 to 4 times the measured value."}, "notes": ["The crystal is taken as perfectly ordered, and any mixing of its elements on one kind of site, as in a solid solution, would usually lower the conductivity, and greatly if their masses differ widely.", "The forces are those of the ferromagnetic state that was calculated, at 0 K. Heat that the spins carry is left out, and so is their scattering of phonons. That scattering would lower the lattice's part, above all where the spins are disordered. In our test at 300 K, MnF₂, MnO and MnTe, and NiO and Fe₂O₃ with a U, came out at 0.7 to 1.4 times their measured conductivities, but Cr₂O₃ at 3.4 times.", "An element's sites are numbered in the order in which the structure lists them.", "Wavevectors q are in the reciprocal axes of the conventional cell.", "Our tests of these vibrations against measurement had no crystal with a partly filled 4f shell in the core.", "The values leave out spin–orbit coupling.", "The remaining notes are on the crystal's structure and ground state.", "Tb is calculated as trivalent, with its 4f electrons held in the core, so their moment and levels are left out. Its PAW file is pslibrary's, regenerated with an added f projector that was set by agreement with VASP.", "Tb's filled 4f level can really lie above the anions' bands, and narrow the gap greatly.", "VASP's runs for spin–orbit coupling didn't start from the ground state's filling of the orbitals, and with a U they may have ended in others.", "In our tests on oxides, the gap in r²SCAN with a U missed measured ones by 0.5 eV on average, and was about as often too wide as too narrow.", "The ground state's values with spin–orbit coupling are our DFT code's without it, plus the changes that VASP finds in r²SCAN+U, since our DFT code can't add it with our PAW files that hold 4f electrons in the core.", "r²SCAN+U can choose the wrong magnetic order, or give one to a crystal that really has none."], "caution": "Some of these results are doubtful; see the notes after them.", "values": {"conductivity_W_per_m_K": null}, "structure": {"cell": {"a": 5.269, "b": 7.822, "c": 8.103, "alpha": 64.55, "beta": 72.84, "gamma": 85.87}, "sites": [["Tb", "2i", 0.0797, 0.251, 0.5181], ["Co", "1a", 0, 0, 0], ["Te", "2i", 0.4846, 0.727, 0.161], ["S", "2i", 0.2336, 0.7542, 0.7496], ["O", "2i", 0.0962, 0.593, 0.7558], ["O", "2i", 0.1288, 0.7745, 0.9292], ["O", "2i", 0.1785, 0.924, 0.5868], ["O", "2i", 0.2511, 0.5608, 0.3955], ["O", "2i", 0.2524, 0.9222, 0.1687], ["O", "2i", 0.2764, 0.1938, 0.7498], ["O", "2i", 0.4784, 0.2694, 0.2858]], "relaxed_in": "r²SCAN+U (U = 2.3 eV on Co)", "starting_structure": "a calculated one from the Materials Project"}, "ground_state": {"method": "r²SCAN+U", "program": "our DFT code", "energy_above_hull_meV_per_atom": 0, "magnetic_order_without_4f_moments": "ferromagnetic", "kind_of_order_is_decided_in_this_method": false}, "notes_on_the_results": {"notes": ["The conductivity isn't settled, since the calculation gives its phonons a mean width of 8.5% of their frequencies, which is too wide for the method, whose limit is 8%. That width may be the method's error, since the crystal has stiff bonds, with phonons up to 1217 cm⁻¹, and where such bonds swing, as in a molecular ion, this method can overstate four-phonon scattering. Without four-phonon scattering, whose calculated rates are unsure once they are so high, the mean width would be 3.6%. The fitted force constants give no imaginary phonon.", "The solution itself came to 0.99 W/(m K), as a mean over directions. That and the figures below may be far off, and count as no values. In our tests, crystals that were too anharmonic mostly came out at 0.4 to 0.9 times their measured conductivities, but CuI at 4 times. The force constants were fitted to the forces in 142 randomly displaced supercells, with Born charges found by perturbation theory in our DFT code with PBEsol+U, on the crystal as relaxed in that, with a U of 3.32 eV on Co.", "By direction, the solution came to 1.15 W/(m K) along a, 0.91 along b and 0.87 along c, and its principal values are 0.85, 0.94 and 1.18. The lowest lies 29° from c.", "The heat capacity is 2.69 MJ/(m³ K). In displacements as large as classical thermal motion's, the cubic forces are 19% of the harmonic ones. The strongest bonds set that figure, which says little of a loosely held atom. Over all the modes, most of which carry little heat, the phonons' widths are on average 8.5% of their frequencies, and would be 3.6% without four-phonon scattering. Four-phonon collisions make 43% of the scattering of those that carry the heat.", "Half of the heat is carried by phonons below 42 cm⁻¹, and nine tenths below 384, in a spectrum that reaches 1217 and whose widest gap runs from 784 to 994. Half is carried by free paths of over 5.2 nm, in modes that hold 0.66% of the heat capacity. Half is carried by phonons that are faster than 2.4 km/s, and half by those that live longer than 2.3 ps. These medians follow whichever modes still carry the heat, so more scattering can raise them.", "By frequency, in steps of 100 cm⁻¹ from zero, the shares of the heat are 74, 8, 6, 2, 2, 1 and 2%, with 4% above 700. By branch, counted from the lowest at each wavevector, the first 6 carry 22, 32, 16, 2, 2 and 1%, and the other 57 together 26%.", "These are the 8 modes with the largest shares of the heat on this mesh of 315 wavevectors, each with its number of equivalent wavevectors, its frequency, speed and lifetime, and their joint share: branch 3 at q = (0, 1/7, 0), ×2, 30 cm⁻¹, 4.3 km/s, 8.2 ps, 4.1%; branch 2 at q = (1/9, 0, 1/5), ×2, 23 cm⁻¹, 2.8 km/s, 13 ps, 3.3%; branch 2 at q = (1/9, 0, 0), ×2, 20 cm⁻¹, 2.8 km/s, 11 ps, 2.5%; branch 2 at q = (0, 1/7, 1/5), ×2, 25 cm⁻¹, 2.7 km/s, 8.5 ps, 2.2%; branch 2 at q = (1/9, 1/7, 1/5), ×2, 25 cm⁻¹, 2.5 km/s, 10 ps, 2.2%; branch 3 at q = (0, 0, 1/5), ×2, 36 cm⁻¹, 3.7 km/s, 4.8 ps, 2.1%; branch 1 at q = (0, 0, 1/5), ×2, 25 cm⁻¹, 2.6 km/s, 8.8 ps, 1.9%; branch 2 at q = (0, 0, 1/5), ×2, 27 cm⁻¹, 2.9 km/s, 7.2 ps, 1.9%. The modes nearest Γ also stand for the longer waves that the mesh misses, so their shares, and those of the lowest frequencies, depend on the mesh. The four-phonon rates are sampled at random, so the lifetime and share of a mode that is scattered mostly that way can be far off.", "It would be 62% higher without four-phonon scattering, the same with one isotope of each element, and the same by relaxation times, which treat every collision as resisting the flow. Tunnelling between modes gives 46% of it, or 0.46 W/(m K), which is left out of the shares of the heat above. Our own correction for the longest sound waves, which phono3py's mesh samples poorly, gives 9% of the conductivity. In grains of 100 nm, whose walls scatter every phonon, it is 0.94 W/(m K), or 95% as much. That includes 0.46 W/(m K) of tunnelling, which was calculated again with the walls' scattering added to the modes' widths. Of the heat in those grains, tunnelling aside, half is carried below 47 cm⁻¹ and nine tenths below 423, and the lowest three branches carry 66%. With tunnelling, the conductivity within such a grain is 1.10 W/(m K) along a, 0.85 along b and 0.82 along c. Tunnelling isn't calculated again for the mean values without four-phonon scattering and with one isotope of each element, but is held at 0.46 W/(m K).", "By the fitted force constants, the lowest optical mode at Γ is 64 cm⁻¹, with 50% of its kinetic energy on O (24% on O1 and 21% on O7) and 33% on Tb; and the lowest mode of the waves that double the cell, at q = (0, 1/2, 0), is 23 cm⁻¹, moving the atoms mostly along a, with 33% of its kinetic energy on Tb, 33% on O (10% on O1), 19% on Te and 11% on S. Under 40 cm⁻¹ the fit can be off by tens of cm⁻¹, and can hide a weak instability. A mode can be low because its atoms are heavy, so these shares needn't show which atom is held most loosely.", "At 600 K its phonons are strongly damped. Heat then also shifts their frequencies, which is left out, and can change the value by a third or more. The widths and the four-phonon share may be too high, and the conductivity too low, since the crystal has stiff bonds, with phonons up to 1217 cm⁻¹, and where such bonds swing, as in a molecular ion, this method can overstate four-phonon scattering. The 4f levels of Tb, which scatter phonons and hold heat in a real crystal, are left out.", "A separate calculation of its harmonic spectrum, by frozen waves, found no imaginary mode at its own wavevectors.", "The remaining notes are on the crystal's structure and ground state.", "The magnetic order is undecided, since the lowest states are too close to rank with confidence.", "The gap depends on the order: in r²SCAN+U and on the same k-points, another state, with opposed spins and no net moment, has a gap that is 0.06 eV wider."]}, "run_times": {"this_property": ["Drawing of randomly displaced supercells: 4 s on 4 vCPUs (AMD EPYC).", "Our DFT code, r²SCAN+U single point, 146 runs (spin-polarised): from 16 s (63 atoms, 4 k-points) to 7.6 min (105 atoms, 4 k-points) on 16 vCPUs, summing to 4.3 h.", "Our DFT code, PBEsol+U single point, 3 runs (21 atoms, spin-polarised): from 25 s (45 k-points) to 83 s (140 k-points) on 16 vCPUs (Intel Xeon), summing to 2.3 min.", "Our DFT code, PBEsol+U single point, 2 runs (21 atoms, 24 k-points, spin-polarised, light settings): 34 to 48 s each on 4 vCPUs (Intel Xeon).", "Our DFT code, PBEsol+U search for the lowest filling of the orbitals, 2 runs (21 atoms, 12 k-points, spin-polarised, light settings): 32 to 90 s each on 4 vCPUs (Intel Xeon).", "Our DFT code, PBEsol+U relaxation (21 atoms, 45 k-points, spin-polarised, 13 steps): 3.8 min on 16 vCPUs (Intel Xeon).", "Our DFT code, PBEsol+U single point with band energies, 3 runs (21 atoms, 140 k-points, spin-polarised): from 61 s (bands at 15 k-points) to 90 s (bands at 152 k-points) on 16 vCPUs (Intel Xeon), summing to 3.8 min.", "Our DFT code, PBEsol+U DFPT permittivity and Born charges with their ground state (21 atoms, 45 k-points, spin-polarised): 4.4 min on 16 vCPUs (Intel Xeon).", "phono3py and FourPhonon, phonon Boltzmann transport with three-phonon scattering and randomly sampled four-phonon processes, after a fit of force constants to given forces (21 atoms, 315 three-phonon q-points): 28 min on 16 vCPUs (Intel Xeon).", "Together these used 80 vCPU-hours."]}}